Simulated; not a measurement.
{"step": "HBr* → Br* + H*", "covered_by": "Br*, 10 in the cell, or 7.4 a nm²", "face": "Mo₃Si(110)", "about": "Part of a network of reactions for the thermal atomic layer deposition of Mo3Si on itself. The slab was cut from the crystal at rev-vdW-DF2's lattice (a = 4.891 Å), and is 6.7 Å thick, with its lowest 44% of atoms held and Si outermost. In rev-vdW-DF2 it had the lowest surface energy of 15 endings of 5 low-index faces that aren't polar, each in its smallest cell, at chemical potentials midway between those of the film's equilibria with its two neighbouring solids. In rev-vdW-DF2's tests of this slab with Cl, CO and an adatom, a finer k-mesh than the energies' moved an energy of adsorption by up to 0.008 eV (0.5%), a wider cell (where the site was the same) by 0.005 eV (0.3%), and more held layers by 0.05 eV (3.1%), where the percentages are of those energies' mean size.", "method": "Plane-wave PAW DFT in our DFT code. rev-vdW-DF2 made the structures and vibrations, from starts that learned potentials proposed, and r²SCAN+rVV10, optB88-vdW and RPBE are single points on those structures. optB88-vdW is close kin to rev-vdW-DF2, so their agreement shows little. RPBE has no dispersion, so it binds large fragments too weakly, to the slab and to each other. A star marks what is adsorbed. Energies are electronic, with no zero-point energy unless they say so. PET-MAD ran with D3 dispersion. The slab is Mo48Si24, with its lowest 32 atoms held, in a cell of 1.35 nm² by 25 Å, with a dipole correction. Its k-mesh is 2×2 shifted for structures and 3×3 shifted for energies, which are extrapolated from a Gaussian smearing of 0.2 eV. Each energy had a search for lower electronic states. rev-vdW-DF2's also tested for a magnet, and the other methods have spin only where it found one. In a bond or a structure the slab's atoms are marked (s) and the layer's (l), and z is from the slab's highest atom under the layer alone. Atoms count as bonded within 1.22 times the sum of their covalent radii plus 0.1 Å, and hollows of different stacking aren't told apart. Wavenumbers are with the slab held still, so by the reduced mass the stretch of a bond to one of its atoms is too low, by up to about half where that atom is much the lighter. The layer is held still too, so the stretch of a heavy atom's bond to one of its light atoms can be several times too low. The layer's copies are spectators, and whatever the equation names is added to them. Every structure has that same count, which stay whole on the slab but are arranged anew, and its energy is taken against the layer alone, as its own search arranged it, which needn't be the lowest way. What is added can squeeze the spectators into the rest of a small cell, which can cost more than on a wide face at this coverage. Only a metal atom that is added, bare or in a complex, may bond to spectators, and not if one of its ligands is their like. Any other bond to one counts as another species, and so as another step. Whether such a layer would form, or last at a process's temperature, isn't tested here. Each reactant and product is at its lowest found, in a cell of its own with the whole layer.", "the_layer_alone_in_rev-vdW-DF2": {"copies_by_their_bonds": {"Br to 1 Mo and 1 Si": 6, "Br to 1 Mo": 2, "Br to 1 Si": 2}}, "search": "The learned potential PET-MAD began 18 scans and 40 guesses with the bonds half made, tried tops in 64 further arrangements of the spectators, and refined the lowest. DFT tried 3 of its lowest paths, and a lower one may exist. Moves between sites, of the spectators too, are taken to be faster than the step.", "known_errors": ["Against 15 barriers of small molecules on Ru, Rh, Ir and NiAl, derived from measurements (three are those of functionals that match molecular beams, one of them RPBE), the mean absolute error was 0.41 eV (46% of the mean size) in rev-vdW-DF2, 0.50 (55%) in r²SCAN+rVV10, 0.35 (39%) in optB88-vdW and 0.16 (18%) in RPBE. On average rev-vdW-DF2 put the 7 from the gas 0.56 eV (77%) too low, the 5 splittings on the surface 0.29 eV (31%) too low and the 3 recombinations 0.28 eV (22%) too high. In rev-vdW-DF2, 29 differences between them of over 0.2 eV (0.87 on average) were 58% off, and 86% had the right sign. So rev-vdW-DF2 missed our pass mark (0.2 eV and 25%, with differences under 50% off and 85% right in sign). RPBE met it. Trends between faces are barely tested. No measured case had a halogen, a precursor or a large ligand, or was on Mo or a silicide.", "That check is of clean faces. Among spectators only two values were checked, water's binding among O on Ru and CO's barrier to burning among O on Rh (with 0.44 of a layer, against the measured 0.5), and the mean absolute error was 0.18 eV (20% of the mean size) in rev-vdW-DF2, 0.33 (37%) in r²SCAN+rVV10, 0.18 (21%) in optB88-vdW and 0.27 (30%) in RPBE. These are too few for a pass.", "A lower arrangement may exist. A fragment that is no step's reactant has seldom had such a start.", "Of 161 random states and tops on covered faces, a search twice as long from another seed found one lower by over 0.1 eV for 29 (18%), by 1.12 eV at most, and only a higher one for 25. It found one for 1 of the 2 that had none.", "In 14 random cases with no spin in the narrower cells, VASP's r²SCAN+rVV10 gave the saddles' heights over their two ends within 0.008 eV of this program's on average (1.0% of their mean size), and 0.04 eV at worst."], "outcome": "The top is a saddle that was converged on DFT's forces, with a negative curvature along its mode. DFT relaxations from its two sides gave the structures before and after it. Those could stop at 0.05 eV/Å, so either may be a shelf and no true minimum.", "top_above_the_reactants_eV": {"covered": {"rev-vdW-DF2": 1.03, "r²SCAN+rVV10": 1.04, "optB88-vdW": 1.14, "RPBE": 1.53, "range": "0.50 eV, 42% of their mean size (0.11 eV without RPBE)"}, "clean": {"rev-vdW-DF2": 0.02, "r²SCAN+rVV10": 0.06, "optB88-vdW": 0.03, "RPBE": 0.07}}, "top_above_the_free_molecule_eV": {"covered": {"rev-vdW-DF2": 0.77, "r²SCAN+rVV10": 0.76, "optB88-vdW": 0.84, "RPBE": 1.59, "range": "0.83 eV, 84% of their mean size (0.08 eV without RPBE)", "signs": "agree"}, "clean": {"rev-vdW-DF2": -0.35, "r²SCAN+rVV10": -0.34, "optB88-vdW": -0.35, "RPBE": 0.16}}, "top_above_the_products_eV": {"covered": {"rev-vdW-DF2": 1.12, "r²SCAN+rVV10": 1.21, "optB88-vdW": 1.11, "RPBE": 1.02, "range": "0.19 eV, 17% of their mean size (0.10 eV without RPBE)"}, "clean": {"rev-vdW-DF2": 1.0, "r²SCAN+rVV10": 1.08, "optB88-vdW": 0.98, "RPBE": 0.95}}, "reaction_energy_eV": {"covered": {"rev-vdW-DF2": -0.09, "r²SCAN+rVV10": -0.17, "optB88-vdW": 0.03, "RPBE": 0.51, "range": "0.68 eV, 340% of their mean size (0.20 eV without RPBE)", "signs": "differ, but only by RPBE's"}, "clean": {"rev-vdW-DF2": -0.98, "r²SCAN+rVV10": -1.03, "optB88-vdW": -0.95, "RPBE": -0.87}}, "rise_of_the_top_from_the_clean_face_eV": {"rev-vdW-DF2": 1.12, "r²SCAN+rVV10": 1.1, "optB88-vdW": 1.19, "RPBE": 1.43, "range": "0.33 eV, 27% of their mean size (0.09 eV without RPBE)", "signs": "agree"}, "rates": {"about": "By transition-state theory, at kT/h over the highest in free energy of the top and the two sides, with no tunnelling, diffusion or count of equivalent paths. Where two fragments meet, a constant is per site, and is to be multiplied by both coverages. The adsorbate's atoms vibrate harmonically on a rigid slab, with imaginary modes and those under 50 cm⁻¹ raised to that, which understates the entropy of what is loosely bound. They leave out the layer's own vibrations and the entropy of its arrangements.", "°C": [200, 300, 400], "forward": {"rev-vdW-DF2_zero_point_change_to_the_top_eV": -0.08, "rev-vdW-DF2_prefactor_over_the_top_at_300_°C_per_s": "1.6e+12", "log10_rate_constant_per_s": {"rev-vdW-DF2": [2.1, 3.9, 5.2], "r²SCAN+rVV10": [2.0, 3.8, 5.0], "optB88-vdW": [0.9, 2.9, 4.3], "RPBE": [-3.2, -0.5, 1.4], "range": [5.3, 4.4, 3.8], "range_without_RPBE": [1.2, 1.0, 0.9]}}, "backward": {"rev-vdW-DF2_zero_point_change_to_the_top_eV": -0.08, "rev-vdW-DF2_prefactor_over_the_top_at_300_°C_per_s": "2.1e+13", "log10_rate_constant_per_s": {"rev-vdW-DF2": [2.2, 4.2, 5.6], "r²SCAN+rVV10": [1.2, 3.4, 4.9], "optB88-vdW": [2.3, 4.3, 5.7], "RPBE": [3.2, 5.0, 6.3], "range": [2.0, 1.6, 1.4], "range_without_RPBE": [1.1, 0.9, 0.8]}}, "from_the_gas": {"about": "Of an ideal gas that is trapped at every collision, and then either leaves or takes this step, on 15 sites a nm². It assumes a free way to where the path begins, which may be a ready hole in the layer, so the real chance may be orders of magnitude lower.", "collisions_per_site_and_s_at_10_Pa": [9000.0, 8200.0, 7500.0], "log10_chance_per_collision_if_the_way_in_is_free": {"rev-vdW-DF2": [-10.0, -8.5, -7.5], "r²SCAN+rVV10": [-9.9, -8.4, -7.4], "optB88-vdW": [-10.7, -9.1, -8.0], "RPBE": [-18.7, -15.8, -13.6], "range": [8.8, 7.4, 6.2], "range_without_RPBE": [0.8, 0.7, 0.6]}}}, "in_rev-vdW-DF2": {"apart": {"HBr*": "it lies clear of the slab", "Br*": "Br to 1 Si", "H*": "H to 2 Mo"}, "along_the_path": {"before": {"eV_against_the_top_on_the_structures_mesh": -0.37, "parting_Br1–H2_Å": 1.45, "bonded": "no bond to the slab"}, "top": {"eV_against_the_top_on_the_structures_mesh": 0.0, "parting_Br1–H2_Å": 1.73, "bonded": "Br to 1 Si; H to 1 Si"}, "after": {"eV_against_the_top_on_the_structures_mesh": -1.14, "parting_Br1–H2_Å": 2.9, "bonded": "Br to 1 Si; H to 2 Mo"}}, "at_the_top": {"bonds_to_the_slab_Å": {"Br1–Si(s)": [2.81], "H2–Si(s)": [1.79]}, "own_bonds_Å": {"Br1–H2": 1.73}, "bader_charge_e": -0.36, "bader_charges_e": {"Br1": -0.29, "H2": -0.07}, "work_function_eV": {"the_layer_alone": 5.41, "with_it": 5.44}, "wavenumbers_cm-1": "762i 56 72 114 410 1040", "to_the_nearest_spectators_Å": ["Br1–Br(l) 3.60", "Br1–Br(l) 3.64", "Br1–Br(l) 3.66"], "structure_Å": "Br1 0.00 0.00 2.63; H2 1.00 -0.04 1.22; Si(s) -0.10 0.21 -0.16; Br(l) 2.99 -1.78 1.73; Br(l) 1.20 3.30 1.68; Br(l) -2.80 2.16 1.68"}}, "notes": ["HBr* is bound differently on the clean face (Br to 1 Mo), so the two faces' values are of unlike states."], "doubts": ["Some of these results are doubtful; see the notes after them."], "notes_on_the_results": {"doubts": ["In rev-vdW-DF2 1 of 5 starts of HBr* on the clean face didn't stay as they were. The lowest of those became Br* + H*, 0.69 eV below the given state, which may be short-lived."]}, "run_times": ["a search for a fragment's layers with the learned potential PET-MAD (92 atoms): 2,892 s on 16 vCPUs (AMD EPYC).", "anneals by molecular dynamics, and relaxations with a learned potential, and not DFT (82 atoms): 86 s on one shared H100.", "relaxations with a learned potential, and not DFT (82 atoms): 2 s on one shared H100.", "rev-vdW-DF2 relaxation of a slab in our DFT code, 5 runs (82 atoms): 75 to 249 s each on 16 vCPUs (AMD EPYC, Intel Xeon).", "rev-vdW-DF2 single point on a slab in our DFT code, with a search for lower electronic states, 4 runs (82 to 84 atoms): 21 to 409 s each on 16 vCPUs (AMD EPYC, Intel Xeon).", "a search for a fragment's poses with the learned potential PET-MAD (74 atoms): 219 s on 16 vCPUs (AMD EPYC).", "a search for a step's saddles with the learned potential PET-MAD, 2 runs (74 to 84 atoms): 846 to 2,364 s each on 16 vCPUs (AMD EPYC).", "a search for a fragment's poses among spectators with the learned potential PET-MAD (84 atoms): 299 s on 16 vCPUs (AMD EPYC).", "rev-vdW-DF2 search for a saddle and its ends in our DFT code, with the learned potential PET-MAD choosing the steps (84 atoms): 728 s on 16 vCPUs (AMD EPYC).", "r²SCAN+rVV10 single point on a slab in our DFT code, with a search for lower electronic states, 2 runs (82 to 84 atoms): 125 to 194 s each on 16 vCPUs (AMD EPYC).", "optB88-vdW single point on a slab in our DFT code, with a search for lower electronic states, 2 runs (82 to 84 atoms): 44 to 46 s each on 16 vCPUs (AMD EPYC).", "RPBE single point on a slab in our DFT code, with a search for lower electronic states, 2 runs (82 to 84 atoms): 49 to 86 s each on 16 vCPUs (AMD EPYC, Intel Xeon).", "rev-vdW-DF2 force constants of an adsorbate by finite differences in our DFT code (84 atoms): 186 s on 16 vCPUs (AMD EPYC)."]}